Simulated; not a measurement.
{"formula": "MoCoGa", "space_group": "F-43m", "property": "refractive index and optical absorption", "method": {"name": "r²SCAN with spin–orbit coupling, by independent particles, with the shift that would give HSE06's gap without the coupling, and without excitons, local fields or phonons", "program": "dft"}, "notes": ["Optical spectrum by independent particles, in the DFT code with r²SCAN and spin–orbit coupling, on the structure that r²SCAN relaxed, without excitons, local fields or phonons. Each transition is smeared by 0.1 eV, which limits how well an onset is placed.", "The remaining notes are on the crystal's structure and ground state.", "r²SCAN puts the magnetic metals Cr, Fe and Co too low in energy beside many of their compounds, so one that has been made can seem unstable, most of all where that element is among its competing phases.", "In an intermetallic compound, boride, carbide or silicide of a transition metal, the gap in r²SCAN can be too wide as well as too narrow."], "caution": "Some of these results are doubtful; see the notes after them.", "structure": {"cell": {"a": 5.581}, "sites": [["Mo", "4a", 0, 0, 0], ["Co", "4c", 0.25, 0.25, 0.25], ["Ga", "4b", 0.5, 0.5, 0.5]], "relaxed_in": "r²SCAN", "starting_structure": "a calculated one from the Alexandria database"}, "values": {"refractive_index_at_589_nm": null, "onset_of_direct_absorption_at_1_per_μm_eV": null}, "ground_state": {"method": "r²SCAN", "program": "dft", "energy_above_hull_meV_per_atom": 86, "magnetic_order": "none"}, "notes_on_the_results": {"notes": ["Since the unshifted direct gap with the coupling is so narrow, none of the figures in these notes is given as a value.", "Every transition is moved up by 0.16 eV, which without the coupling would make the least direct gap 0.30 eV, as in HSE06. The coupling narrows r²SCAN's least direct gap by 0.04 eV, to 0.10 eV, which the shift makes 0.26 eV. The band gap is taken as 0.26 eV too, since the change in r²SCAN's would leave the one in HSE06 at 0.29 eV, above that direct gap.", "Averaged over polarisations, absorption reaches 1 per μm (10⁴ cm⁻¹) at 0.26 eV, which is at the band gap of 0.26 eV, and 10 per μm at 1.00 eV. At 589 nm (2.10 eV) it is 119 per μm.", "Up to 7 eV, the mean ε₂, smoothed by 0.1 eV, has peaks of 69 at 2.1 eV and 18 at 4.2 eV.", "With the ions held, the mean permittivity is 43.11 in the static limit, for a long-wave index of 6.57. At 589 nm the refractive index is 6.69. That photon's energy lies above the direct gap, so the index there is the real part of a complex one, and can change fast with the wavelength. The index doesn't rise from 656 nm to 486, where it is 8.42 and 4.22, so it has no Abbe number.", "Sunlight (AM1.5G) offers 69.0 mA/cm² above the band gap of 0.26 eV, of which a film 500 nm thick on a mirror, with no reflection at its front, absorbs 68.8. With only the radiative loss of a perfect absorber with that gap, the film's efficiency would be 3.2%.", "Without the coupling, by the same functional and shift, absorption would reach 1 per μm at 0.30 eV, which is at its band gap of 0.30 eV; at 589 nm the absorption would be 127 per μm and the index 6.74; the film's efficiency would be 5.0%.", "The shift exceeds the unshifted direct gap with the coupling, so the strength of the absorption near the edge is uncertain. With the coupling the unshifted direct gap is under 0.15 eV. In this sum one k-point at so narrow a gap stands for its whole cell of the mesh, or is missed, so the absorption near the edge and the permittivity can be out several times over."], "on_the_method": {"known_error": "Our tests don't cover a spectrum that fails its checks."}}, "run_times": {"this_property": ["r²SCAN single point, 2 runs (3 atoms): 5 s (6×6×6 k-mesh) and 11 s (17×17×17 k-mesh) on 4 vCPUs (Intel Xeon).", "HSE06 single point with band energies, 4 runs (3 atoms, 7×7×7 k-mesh): from 7 s (bands at 2 k-points) to 13 s (bands at 3 k-points) on 16 vCPUs (Intel Xeon), summing to 41 s.", "r²SCAN+SOC single point with band energies (3 atoms, 7×7×7 k-mesh, with a search for the band edges over many further k-points): 9 s on 4 vCPUs (Intel Xeon).", "r²SCAN+SOC ground state and band symmetries (3 atoms, 8×8×8 k-mesh): 7 s on 16 vCPUs (Intel Xeon).", "r²SCAN+SOC single point with independent-particle optics (3 atoms, 9×9×9 k-mesh, 45×45×45 k-mesh for the optics, 86 bands): 2.9 min on 16 vCPUs (Intel Xeon).", "r²SCAN single point with independent-particle optics (3 atoms, 9×9×9 k-mesh, 45×45×45 k-mesh for the optics, 43 bands): 29 s on 16 vCPUs (Intel Xeon).", "r²SCAN single point with independent-particle optics (3 atoms, 9×9×9 k-mesh, 43 bands, k·p interpolation between the k-points): 23 s on 4 vCPUs (Intel Xeon).", "Together these used 70 vCPU-minutes."]}}